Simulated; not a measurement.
{"formula": "La2Pt4InSi3", "space_group": "P-4m2", "property": "electric field gradients and quadrupole couplings", "method": {"name": "r²SCAN", "program": "dft", "known_error": "These runs use's own PAW data, which differ from the ground state's."}, "notes": ["The gradients are for atoms at rest. Vzz is the tensor's principal value of largest size. A coupling is the size of eQVzz/h, for the isotope's tabulated quadrupole moment Q (Stone, IAEA, INDC(NDS)-0833, 2021). A site's number counts its element's sites in the structure's order.", "Spin–orbit coupling is left out, which can move the gradients at and beside Pt and In. In our tests it moved some heavy elements' by next to nothing, and Bi's in Bi₂Se₃ by over half."], "caution": "Some of these results are doubtful; see the notes after them.", "structure": {"cell": {"a": 4.343, "c": 10.252}, "sites": [["La", "2g", 0, 0.5, 0.2451], ["Pt", "1a", 0, 0, 0], ["Pt", "1b", 0.5, 0.5, 0], ["Pt", "2g", 0, 0.5, 0.6458], ["In", "1c", 0.5, 0.5, 0.5], ["Si", "1d", 0, 0, 0.5], ["Si", "2g", 0, 0.5, 0.8794]], "relaxed_in": "r²SCAN", "starting_structure": "a calculated one from the Alexandria database"}, "values": {"sites": {"La": {"Vzz_1e21_V_per_m2": 7.45, "asymmetry": 0.34, "isotope": "139La", "quadrupole_coupling_size_MHz": 37.1, "highest_NQR_line_MHz": 7.86}, "Pt1": {"Vzz_1e21_V_per_m2": 1.72, "asymmetry": 0.0, "Vzz_axis": "along c"}, "Pt2": {"Vzz_1e21_V_per_m2": 1.55, "asymmetry": 0.0, "Vzz_axis": "along c"}, "Pt3": {"Vzz_1e21_V_per_m2": 5.83, "asymmetry": 0.54, "Vzz_axis": "at right angles to c"}, "In": {"Vzz_1e21_V_per_m2": -9.29, "asymmetry": 0.0, "isotope": "115In", "quadrupole_coupling_size_MHz": 173, "highest_NQR_line_MHz": 28.9}, "Si1": {"Vzz_1e21_V_per_m2": -1.6, "asymmetry": 0.0}, "Si2": {"Vzz_1e21_V_per_m2": -1.03, "asymmetry": 0.05}}}, "ground_state": {"method": "r²SCAN", "program": "dft", "energy_above_hull_meV_per_atom": 53, "magnetic_order": "none"}, "notes_on_the_results": {"notes": ["At Pt2, a coarser mesh of k-points changes the gradient by 5%.", "By Löwdin's projections in the DFT code, Pt1's d orbitals hold 8.99 electrons, and dxy + dx²−y² − (dxz + dyz)/2 − dz² is −0.02, with z along the axis of Vzz; Pt2's d orbitals hold 8.98 electrons, and dxy + dx²−y² − (dxz + dyz)/2 − dz² is −0.01, with z along the axis of Vzz; Pt3's d orbitals hold 8.98 electrons, and dxy + dx²−y² − (dxz + dyz)/2 − dz² is −0.02, with z along the axis of Vzz. These counts move charge from anions to cations, so they compare only between sites with like neighbours, and to about 0.03 electron. A positive imbalance makes Vzz more positive, but uneven p orbitals, which aren't counted, often outweigh it.", "The gradient at Pt1, Pt2 and Pt3 is what is left of large parts that cancel.", "At La, In, Si1 and Si2, a coarser mesh of k-points may change the gradient by up to a quarter, or by 0.04 × 10²¹ V/m² where it is small.", "We haven't compared a gradient at Pt1, Pt2 and Pt3 with measurement, so the known error doesn't cover it."]}, "run_times": {"this_property": ["r²SCAN single point with electric field gradients (10 atoms, 2,048 k-points): 1.7 min on 4 vCPUs (Intel Xeon).", "r²SCAN single point with electric field gradients on a coarser k-mesh as a check (10 atoms, 968 k-points): 1.9 min on 4 vCPUs (Intel Xeon).", "r²SCAN single point (10 atoms, 486 k-points): 36 s on 4 vCPUs (AMD EPYC).", "Together these used 17 vCPU-minutes."]}}